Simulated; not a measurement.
{"formula": "KSr(NH2)3", "space_group": "P2_1/c", "property": "electric field gradients and quadrupole couplings", "method": {"name": "r²SCAN", "program": "dft", "known_error": "In our tests on 74 crystals, 83 quadrupole couplings of various elements lay typically 10% from the measured ones, and within 25% four times in five, though small ones can be far off."}, "notes": ["The gradients are for atoms at rest. Vzz is the tensor's principal value of largest size. A coupling is the size of eQVzz/h, for the isotope's tabulated quadrupole moment Q (Stone, IAEA, INDC(NDS)-0833, 2021). A site's number counts its element's sites in the structure's order.", "Our tests had no ²H, and no ¹⁴N in a molecule. Where water or a CH₃, NH₃ or NH₄ group turns, a measured coupling is an average, and can be far smaller.", "The remaining notes are on the crystal's structure and ground state.", "The gap in r²SCAN is typically 20 to 30% too narrow, by our tests."], "caution": "Some of these results are doubtful; see the notes after them.", "values": {"sites": {"K": {"Vzz_1e21_V_per_m2": -1.5, "asymmetry": 0.27, "isotope": "39K", "quadrupole_coupling_size_MHz": 2.18, "highest_NQR_line_MHz": 1.1}, "Sr": {"Vzz_1e21_V_per_m2": -6.2, "asymmetry": 0.72, "isotope": "87Sr", "quadrupole_coupling_size_MHz": 45.7, "highest_NQR_line_MHz": 7.29}, "N1": {"Vzz_1e21_V_per_m2": -7.21, "asymmetry": 0.86, "Vzz_axis": "at 88° to the line to its nearest atom, an H", "isotope": "14N", "quadrupole_coupling_size_MHz": 3.57, "highest_NQR_line_MHz": 3.44}, "N2": {"Vzz_1e21_V_per_m2": -7.33, "asymmetry": 0.84, "Vzz_axis": "at 89° to the line to its nearest atom, an H", "isotope": "14N", "quadrupole_coupling_size_MHz": 3.62, "highest_NQR_line_MHz": 3.48}, "N3": {"Vzz_1e21_V_per_m2": -7.05, "asymmetry": 0.88, "Vzz_axis": "at 89° to the line to its nearest atom, an H", "isotope": "14N", "quadrupole_coupling_size_MHz": 3.48, "highest_NQR_line_MHz": 3.38}, "H1": {"Vzz_1e21_V_per_m2": 3.82, "asymmetry": 0.11, "isotope": "2H", "quadrupole_coupling_size_MHz": 0.264, "highest_NQR_line_MHz": 0.205}, "H2": {"Vzz_1e21_V_per_m2": 3.71, "asymmetry": 0.1, "isotope": "2H", "quadrupole_coupling_size_MHz": 0.256, "highest_NQR_line_MHz": 0.199}, "H3": {"Vzz_1e21_V_per_m2": 3.78, "asymmetry": 0.11, "isotope": "2H", "quadrupole_coupling_size_MHz": 0.261, "highest_NQR_line_MHz": 0.203}, "H4": {"Vzz_1e21_V_per_m2": 3.81, "asymmetry": 0.13, "isotope": "2H", "quadrupole_coupling_size_MHz": 0.263, "highest_NQR_line_MHz": 0.206}, "H5": {"Vzz_1e21_V_per_m2": 3.78, "asymmetry": 0.11, "isotope": "2H", "quadrupole_coupling_size_MHz": 0.262, "highest_NQR_line_MHz": 0.204}, "H6": {"Vzz_1e21_V_per_m2": 3.76, "asymmetry": 0.11, "isotope": "2H", "quadrupole_coupling_size_MHz": 0.26, "highest_NQR_line_MHz": 0.202}}}, "structure": {"cell": {"a": 6.808, "b": 11.582, "c": 7.097, "beta": 109.45}, "sites": [["K", "4e", 0.2384, 0.0832, 0.111], ["Sr", "4e", 0.3575, 0.7388, 0.5892], ["N", "4e", 0.1057, 0.6518, 0.7574], ["N", "4e", 0.3114, 0.5823, 0.3154], ["N", "4e", 0.3623, 0.1749, 0.5449], ["H", "4e", 0.0685, 0.5843, 0.8317], ["H", "4e", 0.0256, 0.2019, 0.7768], ["H", "4e", 0.1562, 0.5851, 0.2322], ["H", "4e", 0.2138, 0.1682, 0.5478], ["H", "4e", 0.3479, 0.5002, 0.2863], ["H", "4e", 0.4064, 0.09, 0.5546]], "relaxed_in": "r²SCAN", "starting_structure": "a guess, made by putting other elements into another crystal's structure, and relaxing or resizing it with learned potentials"}, "ground_state": {"method": "r²SCAN", "program": "dft", "energy_above_hull_meV_per_atom": 0, "magnetic_order": "none"}, "notes_on_the_results": {"notes": ["By Löwdin's projections, N1's p orbital along the axis of Vzz holds 1.76 electrons, and the two across it 1.36 each on average; N2's p orbital along the axis of Vzz holds 1.76 electrons, and the two across it 1.36 each on average; N3's p orbital along the axis of Vzz holds 1.76 electrons, and the two across it 1.36 each on average. These counts move charge from anions to cations, so they compare only between sites with like neighbours, and to about 0.03 electron. In our tests such counts followed large changes of a gradient, but not always those of about 10%.", "Where the asymmetry is near 1, Vzz's sign and axis say little."]}, "run_times": {"this_property": ["r²SCAN single point with electric field gradients (44 atoms, 90 k-points): 18 s on 16 vCPUs (Intel Xeon).", "r²SCAN single point (44 atoms, 90 k-points): 31 s on 16 vCPUs (Intel Xeon).", "Together these used 13 vCPU-minutes."]}}